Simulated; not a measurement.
{"formula": "C15H9NO6", "space_group": "P-1", "property": "relaxed structure and formation energy", "method": {"name": "r²SCAN+rVV10", "program": "dft", "known_error": "On molecular and organic crystals with hydrogen in our tests, none with a Hubbard U, it put 14 formation energies 0.1 eV per atom below their measured enthalpies, and made volumes 5% too small, on average. Its competing phases and elements may have used any of our builds. Put on one zero, their energies agreed within 0.13 meV per atom in nine of ten, but about one magnetic run in fifty ended in another state."}, "notes": ["The hull is built from a list of measured and predicted phases of these elements, in the same method. Most of those were relaxed by a learned potential and then loosely by DFT, which in a few left the potential's cell as it was.", "The formation energy leaves out zero-point energy, which matters with so much hydrogen.", "The cohesive energy is relative to free atoms, and not to free molecules.", "An organic compound can lie far above the hull and still keep, since its bonds change only over high barriers.", "The groups are judged by their atoms' distances, and leave out bonds to metals.", "A label such as C1 counts that element's sites, in the structure's order.", "The formation energy is relative to graphite, H₂ molecules, O₂ molecules and N₂ molecules.", "Our list of phases has no other structure of this formula, so none was compared."], "caution": "Some of these results are doubtful; see the notes after them.", "structure": {"cell": {"a": 7.742, "b": 7.99, "c": 11.011, "alpha": 88.02, "beta": 67.29, "gamma": 70.08}, "sites": [["C", "2i", 0.1018, 0.012, 0.1677], ["C", "2i", 0.1155, 0.1487, 0.0886], ["C", "2i", 0.2074, 0.6481, 0.2608], ["C", "2i", 0.2242, 0.7914, 0.3111], ["C", "2i", 0.2327, 0.4815, 0.4348], ["C", "2i", 0.2328, 0.9431, 0.2322], ["C", "2i", 0.2459, 0.3176, 0.4835], ["C", "2i", 0.2393, 0.6247, 0.5005], ["C", "2i", 0.2369, 0.7896, 0.4402], ["C", "2i", 0.2554, 0.5977, 0.6232], ["C", "2i", 0.2635, 0.2951, 0.6044], ["C", "2i", 0.2607, 0.2246, 0.0702], ["C", "2i", 0.2656, 0.4374, 0.6753], ["C", "2i", 0.3786, 0.0156, 0.2143], ["C", "2i", 0.393, 0.1539, 0.1343], ["H", "2i", -0.0156, 0.9589, 0.1824], ["H", "2i", 0.0106, 0.2036, 0.0423], ["H", "2i", 0.1924, 0.6416, 0.1676], ["H", "2i", 0.2381, 0.211, 0.4302], ["H", "2i", 0.2625, 0.7058, 0.6753], ["H", "2i", 0.2764, 0.4173, 0.7705], ["H", "2i", 0.2717, 0.0515, 0.601], ["H", "2i", 0.3781, 0.3923, 0.9909], ["H", "2i", 0.4856, 0.9655, 0.2595], ["O", "2i", 0.2108, 0.4967, 0.3171], ["O", "2i", 0.2443, 0.9206, 0.493], ["O", "2i", 0.2644, 0.359, 0.9955], ["O", "2i", 0.2757, 0.1407, 0.6586], ["O", "2i", 0.3457, 0.835, 0.8201], ["O", "2i", 0.436, 0.6552, 0.9535], ["N", "2i", 0.4544, 0.7766, 0.8795]], "relaxed_in": "r²SCAN+rVV10", "before_relaxation": {"source": "a measured one from the Crystallography Open Database", "space_group": "P-1", "cell": {"a": 7.886, "b": 8.046, "c": 11.116, "alpha": 87.85, "beta": 69.68, "gamma": 71.25}, "sites": [["C", "2i", 0.1067, 0.0175, 0.1705], ["C", "2i", 0.1178, 0.1532, 0.0927], ["C", "2i", 0.2157, 0.6523, 0.2596], ["C", "2i", 0.2301, 0.7946, 0.31], ["C", "2i", 0.2344, 0.488, 0.434], ["C", "2i", 0.237, 0.9465, 0.2321], ["C", "2i", 0.2407, 0.3285, 0.4837], ["C", "2i", 0.2425, 0.6283, 0.4976], ["C", "2i", 0.2425, 0.7911, 0.4378], ["C", "2i", 0.256, 0.601, 0.62], ["C", "2i", 0.2571, 0.305, 0.603], ["C", "2i", 0.2615, 0.2251, 0.0732], ["C", "2i", 0.2616, 0.4438, 0.6721], ["C", "2i", 0.3809, 0.0164, 0.2123], ["C", "2i", 0.392, 0.1543, 0.1341], ["H", "2i", 0.0085, 0.9714, 0.1824], ["H", "2i", 0.0282, 0.1968, 0.0529], ["H", "2i", 0.2046, 0.6592, 0.1788], ["H", "2i", 0.2341, 0.238, 0.4377], ["H", "2i", 0.2613, 0.6918, 0.6664], ["H", "2i", 0.2684, 0.4293, 0.7539], ["H", "2i", 0.2797, 0.0748, 0.608], ["H", "2i", 0.3483, 0.3955, 0.9942], ["H", "2i", 0.4714, 0.9714, 0.2513], ["O", "2i", 0.216, 0.5017, 0.3153], ["O", "2i", 0.2491, 0.9197, 0.4906], ["O", "2i", 0.2608, 0.3595, 0.9975], ["O", "2i", 0.2644, 0.1524, 0.6603], ["O", "2i", 0.3451, 0.8397, 0.8242], ["O", "2i", 0.4388, 0.6573, 0.952], ["N", "2i", 0.4546, 0.7787, 0.8811]]}}, "values": {"formation_energy_eV_per_atom": -0.245, "energy_above_hull_meV_per_atom": 340, "cohesive_energy_eV_per_atom": 5.36, "band_gap_eV": 1.84, "gap_is_direct": true, "least_direct_gap_eV": 1.84, "density_g_per_cm3": 1.69, "volume_Å3_per_atom": 9.47, "magnetic_order": "none", "covalent_groups_of_non_metals_per_formula_unit": {"C15H9NO6": 1}, "dimensions_of_bonding": 0, "is_polar": false, "nearest_neighbours_Å": {"H–O": 0.99, "C–H": 1.08, "O–N": 1.22, "C–O": 1.24, "C–C": 1.35}, "neighbours": {"C1, C2, C7, C10, C13 and C14": "1 H at 1.08 Å and 2 C at 1.38 to 1.41 Å (C–C–C 118 to 122°)", "C3": "1 H at 1.08 Å, 1 O at 1.34 Å and 1 C at 1.35 Å (O–C–C 125°)", "C4, C6 and C8": "3 C at 1.35 to 1.47 Å", "C5, C9, C11 and C12": "1 O at 1.24 to 1.37 Å and 2 C at 1.38 to 1.46 Å", "C15": "2 C at 1.40 and 1.42 Å and 1 N at 1.42 Å", "H1, H2, H3, H4, H5, H6 and H9": "1 C at 1.08 Å", "H7 and H8": "1 O at 0.99 Å, facing 1 O at 1.70 to 1.73 Å (O–H···O 143 to 172°)", "O1": "2 C at 1.34 and 1.37 Å (119° apart)", "O2": "1 C at 1.24 Å", "O3 and O4": "1 H at 0.99 Å and 1 C at 1.33 to 1.34 Å", "O5 and O6": "1 N at 1.22 to 1.25 Å", "N": "2 O at 1.22 and 1.25 Å (122° apart) and 1 C at 1.42 Å"}, "lowest_mixture_of_other_formulas": [{"formula": "C", "share_of_atoms": 0.435}, {"formula": "NH4HCO3", "space_group": "Pccn", "share_of_atoms": 0.323, "formation_energy_eV_per_atom": -0.965, "structure_is_from": "the Materials Project"}, {"formula": "H2O", "space_group": "R-3", "share_of_atoms": 0.194, "formation_energy_eV_per_atom": -1.067, "structure_is_from": "the Materials Project"}, {"formula": "CO2", "space_group": "Pa-3", "share_of_atoms": 0.048, "formation_energy_eV_per_atom": -1.384, "structure_is_from": "the Materials Project"}], "energy_above_that_mixture_meV_per_atom": 340}, "measured": ["Measured at an unlisted temperature: a = 7.886 Å, b = 8.046 Å, c = 11.116 Å, α = 87.85°, β = 69.68° and γ = 71.25° (Tan and Zhang, Zeitschrift für Kristallographie - New Crystal Structures 222, 293, 2007; COD 8102156). The relaxed volume is 6.0% smaller. In the measured cell, the relaxed fractional coordinates put every atom but H within 0.11 Å of its measured place, and every H within 0.26 Å. A measured place of H is often rough, above all where it was found with X-rays, which hardly see H and put it too near the atom that it is bonded to."], "notes_on_the_results": {"notes": ["DFT reaches this structure both by itself and after a learned potential has taken the relaxation's first steps. No distortion of lower symmetry was looked for, except any that an order of spins or orbitals brings, so the crystal may be unstable against one.", "Its volume ends 6% smaller than in the measured structure from which it began. The calculation leaves out thermal and zero-point expansion.", "The strongest bonds, judged by their lengths, form separate C₁₅H₉O₆N groups, and the shortest contact between those is H–O at 1.73 Å. Between atoms other than H it is O–O at 2.67 Å.", "No moments survive from a start with parallel spins.", "The band gap is direct, at the zone-boundary point k = (0.5, 0.5, 0.5). The conduction bands are as low at the zone-boundary point k = (0, 0.5, 0), to within 0.01 eV. Here k is in the reciprocal axes of the conventional cell.", "In our tests on crystals of molecules, so narrow a gap in r²SCAN+rVV10 was typically 25 to 40% narrower than HSE06's, which may itself be too narrow."]}, "run_times": {"relaxation_and_ground_state": ["The learned potential PET-MAD, first guess at the structure, which DFT may not use (62 atoms): 49 s on 4 vCPUs (AMD EPYC).", "r²SCAN+rVV10 single point, 2 runs (62 atoms, 18 k-points, spin-polarised): 9 to 13 s each on 16 vCPUs (AMD EPYC).", "r²SCAN+rVV10 relaxation, 4 runs (62 atoms): from 8 s (18 k-points, 2 steps) to 51 s (18 k-points, 14 steps) on 16 vCPUs, summing to 97 s.", "r²SCAN+rVV10 single point with band energies, 2 runs (62 atoms, 18 k-points): 16 s (bands at 31 k-points) and 19 s (bands at 90 k-points) on 16 vCPUs (AMD EPYC).", "Together these used 44 vCPU-minutes."]}}